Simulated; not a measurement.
{"formula": "Hf3Pd2Al7", "space_group": "R-3m", "property": "optical response and colour of a metal", "method": {"name": "r²SCAN", "program": "dft", "known_error": "In our tests on 21 metals, its reflectance near 633 nm missed the measured one by 4 percentage points in the median, but by 19 to 28 in copper, TiN and AuAl₂, and in an earlier test by 38 in VN."}, "notes": ["The spectrum is that of independent particles, without local fields or spin–orbit coupling. The free electrons' damping isn't calculated, but taken as 0.1 eV. The transitions between bands are smeared by 0.1 eV, and their lifetimes, which would smooth peaks and dips, are left out.", "A reflectance is a flat surface's at normal incidence, and the colour is that of its mirror reflection in daylight. They and ε are means over polarisations. The film is free-standing and has that mean ε, and the sunlight is AM1.5G. The sphere is far smaller than the wavelength, and a value for a range is a mean over photon energy.", "The lowest plasmon is taken as the first energy at which ε₁ rises through zero with an ε₂ under 2, or under 5 if that zero is sharp. The strongest peak of energy loss can lie far higher. Over 8 eV ε₁ often grazes zero, so the plasmon can be many eV wide, and another zero could have counted. Its energy hasn't been tested against measurement."], "structure": {"cell": {"a": 5.255, "c": 24.907}, "sites": [["Hf", "3a", 0, 0, 0], ["Hf", "6c", 0, 0, 0.1445], ["Pd", "6c", 0, 0, 0.3343], ["Al", "3b", 0, 0, 0.5], ["Al", "18h", 0.1636, 0.8364, 0.2505]], "relaxed_in": "r²SCAN", "starting_structure": "a calculated one from the Alexandria database"}, "values": {"unscreened_plasma_energy_of_free_electrons_eV": 3.3, "least_unscreened_plasma_energy_over_polarisations_eV": 3.09, "polarisation_of_plasmon_and_onset": "none, as they are those of the mean ε", "lowest_plasmon_eV": 17.03, "interband_onset_eV": null, "reflectance_percent": {"450 nm": 53, "550 nm": 55, "633 nm": 55, "650 nm": 55}, "permittivity_at_633_nm": {"ε1": 5.9, "ε2": 26}, "interband_ε2": {"0.5 eV": 46, "0.75 eV": 34, "1 eV": 24, "1.25 eV": 25, "1.5 eV": 28, "2 eV": 26, "3 eV": 18, "5 eV": 10}, "colour_CIELAB": {"L*": 79, "a*": 0, "b*": 2, "C*": 2}, "sunlight_absorbed_by_an_opaque_piece_percent": 45, "daylight_through_a_10_nm_film_percent": 18, "width_of_hyperbolic_range_eV": 0.0, "absorption_of_a_small_sphere_in_water_um2_per_um3": {"400 to 700 nm": 12, "700 to 1350 nm": 4.2}, "mean_interband_ε2_from_800_to_2500_nm": 30}, "ground_state": {"method": "r²SCAN", "program": "dft", "energy_above_hull_meV_per_atom": 32, "magnetic_order": "none"}, "notes_on_the_results": {"notes": ["The free electrons' plasma energy is 3.30 eV (3.4 across c and 3.1 along c). The mean ε₁ first rises through zero at 0.75 eV, but with an ε₂ of 36 that is too damped to count as a plasmon. The lowest zero that is sharp, or has little loss, is the plasmon at 17.03 eV.", "The mean ε₂ of the transitions between bands is already over 1 at 0.3 eV, the lowest energy that is looked at, so no onset is given. A clear window, in which it stays under 1 just above the plasmon, is looked for only where the plasmon lies under 5 eV.", "At 633 nm, depending on the polarisation, it reflects 54% across c and 57% along c, a contrast of 3 points.", "The absorption of a small sphere of it in water has no strong, clear peak between 0.5 and 5 eV, but rises to 53 μm² per μm³ by 5 eV. The sphere's plasmon needs ε₁ near −3.5 and a small ε₂.", "From 3.37 eV to 3.70 eV, ε₁ is negative for one polarisation and positive for another, and that is the widest of several such stretches. But to count as hyperbolic it has to be larger in size than ε₂ in both, and no such range is 0.05 eV wide. Within that stretch it comes nearest at 3.52 eV, where ε is −1.7 + 15i across c and 1.3 + 15i along c."]}, "run_times": {"this_property": ["r²SCAN single point with independent-particle optics (12 atoms, 320 k-points, 153 bands, k·p interpolation between the k-points): 95 s on 4 vCPUs (AMD EPYC)."]}}